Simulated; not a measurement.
{"title": "The binding of Mo–B pairs in Cu", "host": {"structure": "face-centred cubic", "space_group": "Fm-3m (225)", "sites_in_the_supercell": 108, "its_shortest_side_Å": 10.7}, "method": "Plane-wave PAW DFT in VASP 6.6.1, at 0 K and with no zero-point energy, in one periodic supercell of the ideal crystal. The learned potential PET-MAD proposed starts, and r²SCAN relaxed them. PBEsol and RPBE are single points on those structures, scaled to each one's own volume, and might themselves prefer others. All three share r²SCAN's corrections for a denser k-mesh and for elastic images. Relaxations were at a fixed lattice, at 420 eV on a 2×2×2 shifted mesh. The pairs' began shaken, and any symmetry that they nearly ended with was then made exact. The guests' values are from final single points at 500 eV, on a 4×4×4 shifted mesh, with Gaussian smearing of 0.2 eV extrapolated to none. The denser mesh is 6×6×6 shifted, with r²SCAN's density held, so VASP warns of its stress and forces, which aren't used. The potential relaxed 33 placings of the pair, and r²SCAN 3 of those: the nearest few, and the potential's lowest. So a lower form, or a bound one further apart, can have been missed. Sites are compared without the correction for images, with a replaced atom going to the bulk. Alone, Mo was relaxed with spin. No lone moment over 0.15 μB lasted, and the pairs ran without spin. A run with spin began with a few cycles of PBEsol+U, which aren't meant to converge, so that its moments started full. No value has a U.", "definitions": "A binding energy is the total energy of the two lone guests' cells, less that of the pair's cell and the perfect one, so it's positive where they attract. It's corrected for each cell's elastic energy with its periodic images, by point dipoles in an anisotropic continuum, from r²SCAN's stresses and stiffness in all three methods. Each guest is on the site that r²SCAN found lowest for it alone, of those listed as tried, and may shift in a pair. Only the lowest place of each sort is given, and another, such as a second kind of void, can lie within 0.03 eV. The host lacks only the atoms that the guests replace. No further vacancy, antisite or third guest takes part, and nothing precipitates, though any of those may lie far lower. Spins are collinear, with no spin–orbit coupling. A relaxation volume is that by which the free crystal would swell, and a moment is that in the atom's own sphere. A guest's neighbours are the host's atoms up to 0.35 Å beyond its nearest. A lone guest's offset of under 0.1 Å from its site may only be left from a shaken start.", "lab_check": "Pairs of a substitutional and an interstitial guest missed our mark against measurements. For O with Ti, V and Ta in Nb, r²SCAN binds too weakly by 0.19, 0.14 and 0.24 eV (27, 25 and 80%), so its mean error is 37% of their mean binding, where the mark was 30%. The signs and the order are right. Those measurements (Lauf and Altstetter, Acta Metall. 27, 1979) rest on a model of trapping in alloys of a few per cent. No other host, and no interstitial but O, was checked.", "known_errors": "The cell's size is probably the largest error. Going from 108 to 256 atoms moved r²SCAN's binding energy of the closest pair by 0.004 eV (2%) for Al–Al in Cu and 0.005 (10%) for Cu–Cu in Al, but by 0.08 (48%) for Ti–O in Al, whose greatest fell by 0.06 (60%). So one of under about 0.1 eV may be the cell's, even where the methods agree. Relaxing at the coarser settings can leave 0.02 eV, which is 20% of a weak binding of 0.1 eV. In five cases, denser meshes moved r²SCAN's by up to 0.024 eV (at most 14% of a case's largest), and the other two methods', with the shared correction, by up to 0.04 (at most 42%). In two, a higher cutoff with harder datasets moved them by up to 0.008 eV (5%). Those tests moved a lone guest's relaxation volume by up to 1.3 Å³ (20%). A harder search with the same potential, from another seed, found no lower pair in 6 of 6 cases. All these tests were in Al or Cu, but for one of the self-consistent mesh in Mo. Halving the smearing moves a binding energy by 0.005 eV on average (5% of a weak one), and by up to 0.025. No second code has repeated these values.", "host's_volume_per_atom_Å³": {"r²SCAN": 11.39, "PBEsol": 11.31, "RPBE": 12.41}, "lone_guests_in_r²SCAN": {"Mo": {"site": "in place of Cu", "neighbours_Å": "12 Cu at 2.57", "off_its_site_Å": 0.0, "Bader_charge": 0.54, "moment_μB": 0.01, "relaxation_volume_Å³": 5.7, "principal_elastic_dipoles_eV": [5.8, 5.8, 5.8]}, "B": {"site": "between the sites", "other_sites_tried_eV_above_it": {"in place of Cu": 0.07}, "neighbours_Å": "6 Cu at 1.94", "Bader_charge": -0.25, "relaxation_volume_Å³": 10.2, "principal_elastic_dipoles_eV": [10.4, 10.4, 10.4]}}, "pairs": [{"distance_Å": 2.01, "binding_energy_eV": {"r²SCAN": 0.647, "PBEsol": 0.604, "RPBE": 0.737}, "of_which_the_corrections_eV": {"for_images": 0.033, "to_the_densest_mesh": 0.012}, "r²SCAN": {"shared_neighbours": 4, "change_in_relaxation_volume_Å³": 1.0, "host's_largest_move_Å": 0.24, "Mo": {"neighbours_Å": "4 Cu at 2.54, 4 Cu at 2.60, 4 Cu at 2.75", "off_its_site_Å": 0.12, "Bader_charge": 0.58}, "B": {"neighbours_Å": "1 Cu at 1.92, 4 Cu at 1.97", "Bader_charge": -0.36}}}, {"distance_Å": 2.29, "binding_energy_eV": {"r²SCAN": 0.529, "PBEsol": 0.499, "RPBE": 0.488}, "of_which_the_corrections_eV": {"for_images": 0.037, "to_the_densest_mesh": 0.016}, "r²SCAN": {"shared_neighbours": 3, "change_in_relaxation_volume_Å³": -0.2, "host's_largest_move_Å": 0.41, "Mo": {"neighbours_Å": "3 Cu at 2.59, 6 Cu at 2.62, 3 Cu at 2.72", "off_its_site_Å": 0.27, "Bader_charge": 0.68}, "B": {"neighbours_Å": "3 Cu at 1.93, 3 Cu at 2.12", "Bader_charge": -0.34}}}, {"distance_Å": 4.11, "binding_energy_eV": {"r²SCAN": 0.019, "PBEsol": 0.019, "RPBE": 0.049}, "of_which_the_corrections_eV": {"for_images": 0.023, "to_the_densest_mesh": 0.009}, "r²SCAN": {"shared_neighbours": 1, "change_in_relaxation_volume_Å³": 0.1, "host's_largest_move_Å": 0.22, "Mo": {"neighbours_Å": "1 Cu at 2.54, 1 Cu at 2.55, 2 Cu at 2.56, 3 Cu at 2.57, 1 Cu at 2.58, 2 Cu at 2.59, 2 Cu at 2.60", "off_its_site_Å": 0.03, "Bader_charge": 0.54}, "B": {"neighbours_Å": "1 Cu at 1.92, 1 Cu at 1.93, 3 Cu at 1.95, 1 Cu at 1.96", "Bader_charge": -0.25}}}], "greatest_binding_energy_of_these_eV": {"r²SCAN": 0.647, "PBEsol": 0.604, "RPBE": 0.737}, "the_methods'_agreement": {"the_closest_form": "attracts in r²SCAN, PBEsol and RPBE", "each_method's_lowest_form": "attracts in r²SCAN, PBEsol and RPBE", "methods_that_prefer_another_form_than_r²SCAN's_by_over_0.02_eV": "none"}, "pairing_constant": {"about": "The number of pairs over the product of the lone guests' numbers, all three counted per host atom, in a dilute solution at equilibrium. It's summed over the listed forms that bind, each by its number of orientations, and has no vibrational or magnetic entropy, so it's good only to an order of magnitude at best. It's less sure where a lone guest rattles on its site, as F does in Cu, whose 24 orientations could as well count as one. The guests may not move fast enough to reach it.", "log10_at_100_°C": {"r²SCAN": 9.5, "PBEsol": 9.0, "RPBE": 10.7}, "log10_at_400_°C": {"r²SCAN": 5.7, "PBEsol": 5.4, "RPBE": 6.3}}, "atoms_near_r²SCAN's_lowest_pair_Å": "Mo 0.00 0.00 0.00; B 0.00 0.00 2.01; Cu 0.00 0.00 3.93; Cu 1.97 0.00 1.92; Cu -1.97 0.00 1.92; Cu 0.00 1.97 1.92; Cu 0.00 -1.97 1.92; Cu 1.87 0.00 -1.73; Cu -1.87 0.00 -1.73; Cu 0.00 1.87 -1.73; Cu 0.00 -1.87 -1.73; Cu 1.83 1.83 0.09; Cu -1.83 1.83 0.09; Cu 1.83 -1.83 0.09; Cu -1.83 -1.83 0.09; Cu 1.79 1.79 3.71; Cu -1.79 1.79 3.71; Cu 1.79 -1.79 3.71; Cu -1.79 -1.79 3.71", "doubts": ["Some of these results are doubtful; see the notes after them."], "notes_on_the_results": {"doubts": ["For the lone B, a position in place of Cu lies only 0.07 eV higher, so it may be the real one."]}, "run_times": ["a reference's energy against its size, by r²SCAN in VASP (1 atoms): 138 s on 32 vCPUs (AMD EPYC).", "a reference's energy against its size, by PBEsol in VASP (1 atoms): 50 s on 32 vCPUs (AMD EPYC).", "a reference's energy against its size, by RPBE in VASP (1 atoms): 55 s on 32 vCPUs (AMD EPYC).", "a relaxation by r²SCAN at the quick settings, in VASP, 9 runs (108 to 109 atoms): 539 to 4,213 s each on 32 vCPUs (AMD EPYC).", "the strained host, for its stiffness, by r²SCAN in VASP, 6 runs (1 atoms): 391 to 592 s each on 32 vCPUs (AMD EPYC).", "tests of the perfect cell for a distortion and a moment, by r²SCAN in VASP (108 atoms): 4,659 s on 32 vCPUs (AMD EPYC).", "a single point by r²SCAN at the final settings, and on a denser mesh with its density held, in VASP, 7 runs (108 to 109 atoms): 1,331 to 16,500 s each on 32 vCPUs (AMD EPYC, Intel Xeon).", "a search with the learned potential PET-MAD, 6 runs: 40 to 178 s each on 8 vCPUs (AMD EPYC, Intel Xeon).", "a single point by PBEsol at the final settings, in VASP, 6 runs (108 to 109 atoms): 366 to 2,966 s each on 32 vCPUs (AMD EPYC, Intel Xeon).", "a single point by RPBE at the final settings, in VASP, 6 runs (108 to 109 atoms): 449 to 2,348 s each on 32 vCPUs (AMD EPYC, Intel Xeon)."]}